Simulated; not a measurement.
{"formula": "Sr2V0.75Mn0.25O4", "space_group": "I4/mmm", "property": "random alloy", "of": {"alloy": "Sr2V1-xMnxO4", "x": 0.25}, "method": {"name": "r²SCAN+U (U = 1 eV on V and 1.7 eV on Mn) on a special quasirandom cell of 112 atoms, at 0 K and without the entropy of mixing; the gap is HSE06's without spin–orbit coupling, from that cell's highest filled level to its lowest empty one", "program": "The DFT code, and icet 4.0 for the arrangement", "known_error": "In our tests on 44 magnetic insulators of 3d metals, HSE06 missed the measured gap, mostly an edge of absorption, by 0.7 eV on average, and was usually too wide."}, "notes": ["Those differ slightly, which adds to the error of any difference between the runs, and can by itself fail a check.", "The gap is that of one small arrangement, whose outermost levels may lie on a few atoms, so it can differ in a larger cell.", "In our tests two codes' mixing energies differed by up to 1.3 meV per atom, which here would be 0.05 eV in the interaction parameter.", "HSE06 can hold up the moments of an open d shell, and open a false gap in a compound that is really a metal, or make a real gap far too wide.", "r²SCAN+U can choose the wrong magnetic order for an end member, or give one to a crystal that really has none.", "The cell holds only 4 Mn atoms, so it is a rough stand-in for a random alloy.", "The distances are means over each shared site's 6 nearest atoms.", "The formation energy is relative to fcc Sr (ferromagnetic in r²SCAN, unlike the real metal; the moments lower that metal by about 8 meV per Sr atom), V's fitted energy, Mn's fitted energy and O₂'s fitted energy."], "caution": "Some of these results are doubtful; see the notes after them.", "values": {"band_gap_eV": 1.98, "mixing_energy_meV_per_atom": -4.5, "interaction_parameter_eV_per_shared_site": -0.168, "formation_energy_eV_per_atom": -2.948, "net_spin_moment_μB_per_atom": 0.0, "mean_sizes_of_spin_moments_in_atomic_spheres_μB": {"V": 0.58, "Mn": 3.06}, "density_g_per_cm3": 5.18, "volume_Å3_per_atom": 13.33, "volume_above_vegards_law_percent": 0.9, "mean_nearest_neighbour_distances_Å": {"V–O": 1.92, "Mn–O": 1.98}}, "structure": {"cell": {"a": 3.89, "c": 12.33}, "sites": [["Sr", "4e", 0, 0, 0.358], [{"V": 0.75, "Mn": 0.25}, "2a", 0, 0, 0], ["O", "4c", 0, 0.5, 0], ["O", "4e", 0, 0, 0.1556]], "relaxed_in": "r²SCAN+U", "starting_structure": "one between the relaxed Sr2VO4 and Sr2MnO4, both begun in the structure of Sr2VO4, which is a measured one from the Crystallography Open Database"}, "ground_state": {"method": "r²SCAN+U", "program": "dft", "energy_above_hull_meV_per_atom": 19}, "notes_on_the_results": {"notes": ["Among measured and predicted phases the hull is of Sr3V2O8 (R-3m), another form of Sr2VO4 (I4/mmm), SrO (Fm-3m) and SrMnO2 (Pnma), and lies 23 meV per atom below the end members in this structure, from which the mixing energy is taken.", "The cell's spins were started in the antiferromagnetic order that was found for Sr2MnO4, with its ions' orbitals filled as in the end members. No other start was tried, so a lower state may exist, and a real alloy's spins may be disordered. The mixing energy is taken from each end member's own lowest state, which for Sr2VO4 is antiferromagnetic.", "A U can give moments to a compound with one d electron that really has none, as it does the metal SrVO₃, and VO₂, whose ions really pair. An end member here has similarly small moments, so the alloy's values may share that doubt.", "The structure is the supercell's average, in Sr2VO4's symmetry, and the atoms lie up to 0.20 Å from its sites. A learned potential took the relaxation's first steps, and DFT finished it."]}, "run_times": {"this_property": ["r²SCAN+U single point, 36 runs: from 5 s (7 atoms, 100 k-points, spin-polarised) to 1.9 min (14 atoms, 256 k-points, spin-polarised) on 4 vCPUs, summing to 11 min.", "r²SCAN+U single point, 4 runs (14 atoms, spin-polarised): from 7 s to 11 s (both of those: 144 k-points, light settings) on 16 vCPUs (AMD EPYC), summing to 36 s.", "r²SCAN+U single point (14 atoms, 50 k-points, spin-polarised): 3 s on one H100 GPU.", "r²SCAN+U single point (112 atoms, 48 k-points, spin-polarised): 12 min on 32 vCPUs (AMD EPYC).", "r²SCAN+U search for the lowest filling of the orbitals, 6 runs (spin-polarised, light settings): from 4 s to 21 min (both of those: 14 atoms, 3×3×3 k-mesh) on 4 vCPUs, summing to 27 min.", "r²SCAN+U relaxation, 2 runs (spin-polarised): 24 s (7 atoms, 243 k-points, 7 steps) and 77 s (14 atoms, 120 k-points, 16 steps) on 4 vCPUs (Intel Xeon).", "r²SCAN+U relaxation, 2 runs (14 atoms, spin-polarised): 4 s (120 k-points, 3 steps) and 4 s (200 k-points, 6 steps) on one H100 GPU.", "r²SCAN+U relaxation, 5 runs (spin-polarised): from 9 s (7 atoms, 400 k-points, 6 steps) to 13 min (112 atoms, 18 k-points, 6 steps) on 16 vCPUs (AMD EPYC), summing to 14 min.", "r²SCAN+U single point, 2 runs: 5 s (7 atoms, 243 k-points, light settings) and 49 s (14 atoms, 48 k-points, spin-polarised) on 4 vCPUs.", "r²SCAN+U single point with band energies, 3 runs (14 atoms, 200 k-points, spin-polarised): from 22 s (bands at 17 k-points) to 68 s (bands at 128 k-points) on 4 vCPUs (Intel Xeon), summing to 2.1 min.", "r²SCAN+U single point with band energies, 2 runs (14 atoms, 200 k-points, spin-polarised): 13 s (bands at 8 k-points) and 17 s (bands at 62 k-points) on 16 vCPUs (AMD EPYC).", "r²SCAN+U single point with band energies, 2 runs (112 atoms, 48 k-points, spin-polarised): 18 min (bands at 52 k-points) and 20 min (bands at 96 k-points) on 32 vCPUs (AMD EPYC).", "The learned potential PET-OMat, first guess at the structure, which DFT may not use (7 atoms): 10 s on 4 vCPUs (AMD EPYC).", "The learned potential PET-OMat, relaxations of the shaken end members, with the choice of their supercell (112 atoms): 41 s on 4 vCPUs (AMD EPYC).", "icet and the learned potential PET-OMat, search for a special quasirandom structure, and its relaxation to start DFT from (112 atoms): 38 s on 4 vCPUs (Intel Xeon).", "r²SCAN+U relaxation, unconverged, 2 runs (112 atoms, 18 k-points, spin-polarised, 6 steps): 38 to 40 min each on 16 vCPUs.", "HSE06 single point with band energies (112 atoms, 4 k-points, bands at 2 k-points, spin-polarised): 7.0 min on 32 vCPUs (AMD EPYC).", "Together these used 59 vCPU-hours and 11 s of an H100.", "Its runs, timed or not, include those on its pure end members."]}}